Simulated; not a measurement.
{"formula": "C8H4ClN2OTl", "space_group": "P2_1/c", "property": "band gap under pressure", "method": {"name": "r²SCAN+rVV10, from cells of slightly less and more volume with the shape and atoms relaxed, at 0 K", "program": "dft", "known_error": "In our tests of r²SCAN on nine mostly stiff crystals without moments, the gap's dE/d ln V was on average 1.0 eV from the measured one and its dE/dP 7 meV per GPa, though a soft crystal's error per GPa can be many times that."}, "notes": ["Its molecules, chains or layers are only weakly bound to one another, so the modulus, and any slope per GPa, is rough.", "The slopes leave out spin–orbit coupling, which can change them.", "The remaining notes are on the crystal's structure and ground state.", "The gap in r²SCAN+rVV10 is typically 20 to 30% too narrow, by our tests."], "caution": "Some of these results are doubtful; see the notes after them.", "structure": {"cell": {"a": 3.709, "b": 10.909, "c": 20.762, "beta": 95.99}, "sites": [["Tl", "4e", 0.2455, 0.1208, 0.4272], ["C", "4e", 0.0215, 0.2302, 0.5965], ["C", "4e", 0.12, 0.1446, 0.1175], ["C", "4e", 0.1393, 0.106, 0.182], ["C", "4e", 0.1824, 0.1265, 0.6293], ["C", "4e", 0.2045, 0.059, 0.0713], ["C", "4e", 0.243, 0.5121, 0.7003], ["C", "4e", 0.3032, 0.5599, 0.5886], ["C", "4e", 0.3262, 0.595, 0.6533], ["O", "4e", 0.2483, 0.5994, 0.9776], ["N", "4e", 0.1902, 0.7131, 0.9574], ["N", "4e", 0.3123, 0.0355, 0.6494], ["H", "4e", 0.1966, 0.0887, 0.0214], ["H", "4e", 0.2586, 0.5379, 0.7508], ["H", "4e", 0.3647, 0.6243, 0.5515], ["H", "4e", 0.4128, 0.6868, 0.6679], ["Cl", "4e", 0.0223, 0.2064, 0.2414]], "relaxed_in": "r²SCAN+rVV10", "starting_structure": "a measured one from the Crystallography Open Database"}, "values": {"gap_slope_with_pressure_meV_per_GPa": -18.1, "gap_slope_with_log_volume_eV": 0.25, "least_direct_gap_slope_with_log_volume_eV": 0.27, "hydrostatic_bulk_modulus_GPa": 13.6}, "ground_state": {"method": "r²SCAN+rVV10", "program": "dft", "energy_above_hull_meV_per_atom": 450, "band_gap_eV": 2.55, "band_gap_with_spin_orbit_eV": 2.55, "magnetic_order": "none"}, "notes_on_the_results": {"notes": ["With 2% less and more volume (steps of 0.02 in ln V), and the shape and atoms relaxed, the pressure changes by +0.30 and −0.25 GPa, which is a bulk modulus of 13.6 GPa. Each 1% of volume changes a by 0.54%, b by 0.22% and c by 0.26%, and the angles too.", "The r²SCAN+rVV10 gap changes by −5 meV when squeezed and by +4 meV when stretched, so dE/d ln V is 0.25 eV and dE/dP is −18.1 meV per GPa.", "The least direct gap changes by −7 meV when squeezed and by +4 meV when stretched, so its dE/d ln V is 0.27 eV and its dE/dP is −20.1 meV per GPa.", "A slope of under 1 eV in the volume is within the method's error, so even its sign is unsure.", "The remaining notes are on the crystal's structure and ground state.", "Its volume ends 5% smaller than in the measured structure from which it began. The calculation leaves out thermal and zero-point expansion."]}, "run_times": {"this_property": ["r²SCAN+rVV10 relaxation in a fixed cell, 9 runs (68 atoms, 54 k-points): from 27 s (5 steps) to 4.1 min (9 steps) on 16 vCPUs, summing to 11 min.", "r²SCAN+rVV10 single point with band energies, 3 runs (68 atoms, 12 k-points, bands at 22 k-points): 12 to 21 s each on 16 vCPUs, summing to 48 s.", "Together these used 3.0 vCPU-hours."]}}